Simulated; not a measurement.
{"formula": "LaCeAl2O6", "space_group": "P4/mmm", "property": "magnetic ground state among collinear orders", "method": {"name": "r²SCAN+U (U = 1 eV on Ce)", "program": "dft", "known_error": "On oxides and halides of Ce and uranium we have tested it on only two measured magnets, which are too few to give its error."}, "notes": ["The moments are spins alone, and a site's is that within a sphere whose radius is about 0.4 of its atom's shortest bond.", "In our tests on UO₂, CeO₂ and CeF₃, the gap in r²SCAN+U was about 1 to 3 eV too narrow (against the measured gaps in Chen and Kaltsoyannis, J. Phys. Chem. C 126, 11426, 2022; Lukens et al., Chemical Science, 2023; and Itoh et al., Journal of Luminescence, 2009)."], "caution": "Some of these results are doubtful; see the notes after them.", "structure": {"cell": {"a": 3.777, "c": 7.555}, "sites": [["La", "1a", 0, 0, 0], ["Ce", "1b", 0, 0, 0.5], ["Al", "2h", 0.5, 0.5, 0.2513], ["O", "1c", 0.5, 0.5, 0], ["O", "1d", 0.5, 0.5, 0.5], ["O", "4i", 0, 0.5, 0.2514]], "relaxed_in": "r²SCAN+U (U = 1 eV on Ce)", "starting_structure": "a calculated one from the Materials Project"}, "values": {"magnetic_order": "ferromagnetic", "kind_of_order_is_decided_in_this_method": false, "net_moment_μB_per_formula_unit": 1.0, "magnetisation_T": 0.11, "site_moments_μB": {"Ce": 0.97}, "list_of_orders": [{"order": "spins opposed in all of the Ce–Ce pairs at 3.78 Å, none at 5.34 Å and none at 7.56 Å", "energy_meV_per_magnetic_atom": -1.2}, {"order": "spins opposed in all of the Ce–Ce pairs at 3.78 Å, none at 5.34 Å and all at 7.56 Å", "energy_meV_per_magnetic_atom": -1.0}, {"order": "spins opposed in half of the Ce–Ce pairs at 3.78 Å, all at 5.34 Å and all at 7.56 Å", "energy_meV_per_magnetic_atom": -0.7}, {"order": "spins opposed in half of the Ce–Ce pairs at 3.78 Å, all at 5.34 Å and none at 7.56 Å", "energy_meV_per_magnetic_atom": -0.1}, {"order": "parallel spins", "energy_meV_per_magnetic_atom": 0}]}, "ground_state": {"method": "r²SCAN+U", "program": "dft", "energy_above_hull_meV_per_atom": 7}, "notes_on_the_results": {"notes": ["By their coarse meshes of k-points, the list's energies can be several meV off.", "Another structure of this formula, one from the Materials Project in space group R32, lies 7 meV per atom below the crystal.", "The magnetic order is undecided, since the lowest states are too close to rank with confidence. One of them has opposed spins and no net moment, and the values are for another. The pairs that O bridges at over 140° are Ce–O–Ce at 5.34 Å (180°).", "No state is clearly lower than this one, of those found from seven collinear starts. The list's distances and energies, per Ce, are from rougher runs with fewer k-points, on the structure relaxed from parallel spins. With the full k-points, and relaxed only where that promised a gain, the best other state lies 0.3 meV per Ce lower. That is so slight that parallel spins are shown by convention. The gap depends on the order: in r²SCAN+U and on the same k-points, another state, with opposed spins and no net moment, has a gap that is 0.16 eV wider. The list leaves out further states, from 0.0 up.", "The electrons with a U may settle in several states, and this is the lowest that a search found in this cell. The moment on Ce is the spin alone, without the orbital moment, which opposes the spin and is usually larger. A run that starts from free atoms' orbitals, with high parallel spins, ends instead in a metal. That lies 42 meV per atom above the lowest state that a search of the orbitals finds, with both on a starting guess that a learned potential had relaxed and DFT hadn't."]}}